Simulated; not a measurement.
{"formula": "SrPd2SnSb", "space_group": "P4/nmm", "property": "optical response and colour of a metal", "method": {"name": "r²SCAN", "program": "dft", "known_error": "In our tests on 21 metals, its reflectance near 633 nm missed the measured one by 4 percentage points in the median, but by 19 to 28 in copper, TiN and AuAl₂, and in an earlier test by 38 in VN."}, "notes": ["The spectrum is that of independent particles, without local fields or spin–orbit coupling. The free electrons' damping isn't calculated, but taken as 0.1 eV. The transitions between bands are smeared by 0.1 eV, and their lifetimes, which would smooth peaks and dips, are left out.", "A reflectance is a flat surface's at normal incidence, and the colour is that of its mirror reflection in daylight. They and ε are means over polarisations. The film is free-standing and has that mean ε, and the sunlight is AM1.5G. The sphere is far smaller than the wavelength, and a value for a range is a mean over photon energy. The dip is the lowest clear local minimum from 390 to 750 nm, and its place is only rough.", "The lowest plasmon is taken as the first energy at which ε₁ rises through zero with an ε₂ under 2, or under 5 if that zero is sharp. The strongest peak of energy loss can lie far higher. Over 8 eV ε₁ often grazes zero, so the plasmon can be many eV wide, and another zero could have counted. Its energy hasn't been tested against measurement."], "structure": {"origin_choice": 2, "cell": {"a": 4.594, "c": 10.96}, "sites": [["Sr", "2c", 0.25, 0.25, 0.2413], ["Pd", "2a", 0.75, 0.25, 0], ["Pd", "2c", 0.25, 0.25, 0.6309], ["Sn", "2b", 0.75, 0.25, 0.5], ["Sb", "2c", 0.25, 0.25, 0.8722]], "relaxed_in": "r²SCAN", "starting_structure": "a calculated one from the Open Quantum Materials Database"}, "values": {"unscreened_plasma_energy_of_free_electrons_eV": 5.09, "least_unscreened_plasma_energy_over_polarisations_eV": 4.63, "polarisation_of_plasmon_and_onset": "across c", "lowest_plasmon_eV": 12.58, "interband_onset_eV": null, "reflectance_percent": {"450 nm": 23, "550 nm": 63, "633 nm": 67, "650 nm": 67}, "permittivity_at_633_nm": {"ε1": -8.9, "ε2": 9.1}, "dip_in_reflectance": {"wavelength_nm": 440, "reflectance_percent": 20}, "interband_ε2": {"0.5 eV": 47, "0.75 eV": 33, "1 eV": 23, "1.25 eV": 18, "1.5 eV": 17, "2 eV": 8.2, "3 eV": 4.5, "5 eV": 6.5}, "plasmonic_quality_−ε1/ε2_at_633_nm": 0.97, "colour_CIELAB": {"L*": 82, "a*": -8, "b*": 37, "C*": 38}, "sunlight_absorbed_by_an_opaque_piece_percent": 37, "daylight_through_a_10_nm_film_percent": 52, "width_of_hyperbolic_range_eV": 0.0, "absorption_of_a_small_sphere_in_water_um2_per_um3": {"400 to 700 nm": 35, "700 to 1350 nm": 5.9}, "mean_interband_ε2_from_800_to_2500_nm": 26}, "ground_state": {"method": "r²SCAN", "program": "dft", "energy_above_hull_meV_per_atom": 0, "magnetic_order": "none"}, "notes_on_the_results": {"notes": ["The free electrons' plasma energy is 5.09 eV (5.3 across c and 4.6 along c). The plasmon is given for light polarised across c, where the crystal conducts best. That polarisation's ε₁ first rises through zero at 2.69 eV, but with an ε₂ of 4.4 that is too damped to count as a plasmon. With such a loss a zero counts only if its width is under a fifth of its energy, and this one's width is 0.76 eV. The lowest zero that is sharp, or has little loss, is the plasmon at 12.58 eV. By axis, the lowest plasmons are: none under 8 eV (a zero at 2.69 eV is too damped) across c and 2.74 eV along c.", "Up to 8 eV, the mean ε₂ of the transitions between bands has local peaks of 7.8 at 4.1 eV and 5.1 at 7.4 eV. For light polarised across c, the ε₂ of the transitions between bands is already over 1 at 0.3 eV, the lowest energy that is looked at, so no onset is given. A clear window, in which it stays under 1 just above the plasmon, is looked for only where the plasmon lies under 5 eV.", "At 633 nm, depending on the polarisation, it reflects 65% across c and 70% along c, a contrast of 6 points by the unrounded values.", "Between 0.5 and 5 eV, a small sphere of it in water absorbs with its most prominent peak at 2.50 eV, where its cross-section for each volume is 76 μm² per μm³ and ε is −3.1 + 2.2i for the polarisation that absorbs most. The sphere's plasmon needs ε₁ near −3.5 and a small ε₂.", "From 6.59 eV to 6.89 eV, ε₁ is negative for one polarisation and positive for another, and that is the widest of several such stretches. But to count as hyperbolic it has to be larger in size than ε₂ in both, and no such range is 0.05 eV wide. Within that stretch it comes nearest at 6.72 eV, where ε is −0.28 + 4.5i across c and 0.40 + 3.6i along c."]}, "run_times": {"this_property": ["r²SCAN single point with independent-particle optics (10 atoms, 256 k-points, 128-point k-mesh for the optics, 173 bands, k·p interpolation between the k-points): 2.1 min on 4 vCPUs (AMD EPYC)."]}}